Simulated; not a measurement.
{"formula": "Zr4Rh7Si6", "space_group": "Im-3m", "property": "electric field gradients and quadrupole couplings", "method": {"name": "r²SCAN", "program": "dft", "known_error": "In our tests on 74 crystals, 83 quadrupole couplings of various elements lay typically 10% from the measured ones, and within 25% four times in five, though small ones can be far off."}, "notes": ["The gradients are for atoms at rest. Vzz is the tensor's principal value of largest size. A coupling is the size of eQVzz/h, for the isotope's tabulated quadrupole moment Q (Stone, IAEA, INDC(NDS)-0833, 2021). A site's number counts its element's sites in the structure's order."], "caution": "Some of these results are doubtful; see the notes after them.", "values": {"sites": {"Zr": {"Vzz_1e21_V_per_m2": 17.0, "asymmetry": 0.0, "Vzz_axis": "along ⟨111⟩", "isotope": "91Zr", "quadrupole_coupling_size_MHz": 72.3, "highest_NQR_line_MHz": 21.7}, "Rh1": {"Vzz_1e21_V_per_m2": 0.0}, "Rh2": {"Vzz_1e21_V_per_m2": 1.2, "asymmetry": 0.0}, "Si": {"Vzz_1e21_V_per_m2": 1.54, "asymmetry": 0.0}}}, "structure": {"cell": {"a": 8.035}, "sites": [["Zr", "8c", 0.25, 0.25, 0.25], ["Rh", "2a", 0, 0, 0], ["Rh", "12d", 0.25, 0, 0.5], ["Si", "12e", 0.3215, 0, 0]], "relaxed_in": "r²SCAN", "starting_structure": "a calculated one from the Alexandria database"}, "ground_state": {"method": "r²SCAN", "program": "dft", "energy_above_hull_meV_per_atom": 7, "magnetic_order": "none"}, "notes_on_the_results": {"notes": ["Among the atoms of Zr, Vzz lies along 4 different directions.", "At Rh2 and Si, a coarser mesh of k-points may change the gradient by up to a quarter, or by 0.04 × 10²¹ V/m² where it is small."]}, "run_times": {"this_property": ["r²SCAN single point with electric field gradients, 2 runs (17 atoms): 13 s (7×7×7 k-mesh) and 19 s (9×9×9 k-mesh) on 4 vCPUs (AMD EPYC)."]}}